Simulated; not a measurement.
{"formula": "La8Ge5S", "space_group": "I-4", "property": "orbital make-up of the electronic states", "method": {"name": "r²SCAN, with Löwdin's projections of the states", "program": "our DFT code", "known_error": "In our tests on 61 crystals, our DFT code and VASP agreed within 0.05 eV on a centre and 1 point on a share nine times in ten, but another choice of orbitals often changes a share by 10 to 60% of itself, and typically moves a centre by 0.1 eV, or by 0.3 for an early metal's d and 0.7 for a metal's p."}, "notes": ["Our DFT code projects the states on free atoms' orbitals, made orthogonal by Löwdin's method, and our own script averages over energy, so counts and shares are approximate.", "A shell's centre is the mean energy of the middle 80% of its filled states, over all its element's atoms, and its marks are the means around their 10% and 90% points. Its count includes its share of the bonds, so a formally empty shell has one too.", "Energies are from the Fermi level, and states are counted down to −12 eV, or −17 for La 5d, Ge 4s, Ge 4p and S 3p. A shell may have gaps between its marks, so its centre is a mean and needn't be a level. Weight in a distant band can pull a mark far out, and the centre too.", "Densities of states are of both spins, and are converged to about 5%, except beside narrow peaks and in dips. Those at the Fermi level are averaged over about 0.1 eV, so beside a steep edge they take in its tail.", "The rest of the states lies in shells that aren't named, such as most elements' outer s, or in no orbital, as between the atoms. Most metals' empty p shells aren't projected on, so their neighbours' counts and shares take in part of that weight.", "The d shell of La is wide enough to take in part of the neighbours' states, so its weight in the filled states and at the Fermi level can be too high.", "The f shell of La is empty in the free atom, so its count is mixed in from other states, and its weight in the filled states and at the Fermi level depends much on the projection."], "caution": "The crystal's structure or ground state is in some doubt; see the notes after the results.", "structure": {"cell": {"a": 9.286, "c": 9.349}, "sites": [["La", "8g", 0.068, 0.3152, 0.9379], ["La", "8g", 0.0692, 0.1873, 0.3072], ["Ge", "2a", 0, 0, 0], ["Ge", "8g", 0.1251, 0.2477, 0.6242], ["S", "2c", 0, 0.5, 0.25]], "relaxed_in": "r²SCAN", "starting_structure": "a calculated one from the Alexandria database"}, "values": {"filled_shells": {"La 5d": {"electrons_per_atom": 2.0, "centre_eV": -2.08, "lower_mark_eV": null, "upper_mark_eV": -0.5}, "La 4f": {"electrons_per_atom": 0.2, "centre_eV": -1.44, "lower_mark_eV": -4.4, "upper_mark_eV": -0.4}, "Ge 4s": {"electrons_per_atom": 1.4, "centre_eV": -7.82, "lower_mark_eV": -8.1, "upper_mark_eV": -7.3}, "Ge 4p": {"electrons_per_atom": 3.0, "centre_eV": -1.65, "lower_mark_eV": -2.6, "upper_mark_eV": -0.9}, "S 3p": {"electrons_per_atom": 4.6, "centre_eV": -4.45, "lower_mark_eV": -4.5, "upper_mark_eV": -3.7}}, "states_at_the_fermi_level_per_eV_per_atom": 0.7, "mean_states_per_eV_per_atom_in_ranges_from_the_fermi_level": {"−1.5 to 0 eV": 0.67, "−0.3 to 0 eV": 0.46, "0 to 0.3 eV": 1.01, "0 to 1.5 eV": 1.02}, "shares_at_the_fermi_level_percent": {"La 5d": 81, "La 4f": 7, "Ge 4p": 7, "S 3p": 1, "the rest": 5}, "states_at_the_fermi_level_per_eV_per_atom_of_its_element": {"La 5d": 0.99, "La 4f": 0.085, "Ge 4s": 0.008, "Ge 4p": 0.13, "S 3p": 0.05}}, "ground_state": {"method": "r²SCAN", "program": "our DFT code", "energy_above_hull_meV_per_atom": 39, "magnetic_order": "ferromagnetic", "kind_of_order_is_decided_in_this_method": false}, "notes_on_the_results": {"notes": ["Part of La 5d lies far down, among the s bands, which pull its lower mark down to −6.7 eV, so that isn't given as a value.", "Within 1.5 eV of the Fermi level the density of states, per eV and atom and averaged over about 0.1 eV, is highest (1.91) at the upper end of that range. Within 1.5 eV of the Fermi level it is lowest (0.037) at −0.45 eV.", "The remaining notes are on the crystal's structure and ground state.", "The magnetic order is undecided, since the lowest states are too close to rank with confidence. DFT often gives a metal weak moments that the real one lacks, so this one's may not be real."]}, "run_times": {"this_property": ["Our DFT code, r²SCAN single point with density of states (14 atoms, 6×6×6 k-mesh, 10×10×10 k-mesh for the density of states, spin-polarised): 4.1 min on 16 vCPUs (AMD EPYC)."]}}